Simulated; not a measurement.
{"series": "added Cl (1/2 for each (1×1) cell), on bare B2 (110) faces of the class: metal", "what_changes": "the material, and with it the slab's cell and thickness", "about": "These values are gathered from the members' own records, and the series may have further members that aren't given here. A pair of members is compared in the methods that have both. The methods disagree on it if two put it in opposite orders, each by more than any stated margin, and it's otherwise too close to tell if one is within that margin. Signs are counted likewise. A percentage is null where the mean size is within the margin. Agreement between methods doesn't show that they're right.", "quantities": [{"quantity": "the mean energy of 1/2 Cl₂(g) → Cl(surface), in eV", "methods_and_checks": ["r²SCAN+rVV10, on the lowest structures that a search on learned potentials and DFT's relaxations found. A mean or a change counts from the starting surface. RPBE and rev-vdW-DF2 are single points on the r²SCAN+rVV10 structures and lattice, and of those only rev-vdW-DF2 has dispersion. The cell keeps the untreated lattice, so a modified layer can be strained. Energies have no zero-point, thermal or spin–orbit terms, and none is a barrier. Against measurements, r²SCAN+rVV10 overbound atoms on metals by a mean 12% of their bonds (28% for halogens), where RPBE erred by 5%, and its shifts of levels were off by 38%. Both missed our marks."], "members": [{"member": "bare NiAl(110), at 4.3 per nm²", "note": "The added atoms lie on the surface, and break none of its back bonds.", "r²SCAN+rVV10": -2.14, "RPBE": -1.49, "rev-vdW-DF2": -1.92}, {"member": "bare RuAl(110), at 4.0 per nm²", "note": "The added atoms lie on the surface, and break none of its back bonds. Its own record lists a doubt.", "r²SCAN+rVV10": -2.56, "RPBE": -1.8, "rev-vdW-DF2": -2.27}], "agreement": {"margin": 0.03, "all methods": {"on_each_member's_sign": {"agree": 2, "disagree": 0}, "on_each_pair's_order": {"agree": 1, "disagree": 0}}, "RPBE against r²SCAN+rVV10": {"on_each_member's_sign": {"agree": 2, "disagree": 0}, "on_each_pair's_order": {"agree": 1, "disagree": 0}, "mean_difference": 0.705, "mean_absolute_difference_as_percent_of_the_mean_size": 30.0, "mean_absolute_difference_in_changes_between_members_as_percent_of_their_mean_size": 26.2}, "rev-vdW-DF2 against r²SCAN+rVV10": {"on_each_member's_sign": {"agree": 2, "disagree": 0}, "on_each_pair's_order": {"agree": 1, "disagree": 0}, "mean_difference": 0.255, "mean_absolute_difference_as_percent_of_the_mean_size": 10.9, "mean_absolute_difference_in_changes_between_members_as_percent_of_their_mean_size": 16.7}}}, {"quantity": "the change of the work function, in eV", "methods_and_checks": ["r²SCAN+rVV10, on the lowest structures that a search on learned potentials and DFT's relaxations found. A mean or a change counts from the starting surface. RPBE and rev-vdW-DF2 are single points on the r²SCAN+rVV10 structures and lattice, and of those only rev-vdW-DF2 has dispersion. The cell keeps the untreated lattice, so a modified layer can be strained. Energies have no zero-point, thermal or spin–orbit terms, and none is a barrier. Against measurements, r²SCAN+rVV10 overbound atoms on metals by a mean 12% of their bonds (28% for halogens), where RPBE erred by 5%, and its shifts of levels were off by 38%. Both missed our marks."], "members": [{"member": "bare NiAl(110), at 4.3 per nm²", "r²SCAN+rVV10": 0.03, "RPBE": 0.08, "rev-vdW-DF2": 0.1}, {"member": "bare RuAl(110), at 4.0 per nm²", "note": "Its own record lists a doubt.", "r²SCAN+rVV10": 0.19, "RPBE": 0.21, "rev-vdW-DF2": 0.16}], "agreement": {"margin": 0.03, "all methods": {"on_each_member's_sign": {"agree": 1, "disagree": 0, "too_close_to_tell": 1}, "on_each_pair's_order": {"agree": 1, "disagree": 0}}, "RPBE against r²SCAN+rVV10": {"on_each_member's_sign": {"agree": 1, "disagree": 0, "too_close_to_tell": 1}, "on_each_pair's_order": {"agree": 1, "disagree": 0}, "mean_difference": 0.035, "mean_absolute_difference_as_percent_of_the_mean_size": 31.8, "mean_absolute_difference_in_changes_between_members_as_percent_of_their_mean_size": 18.8}, "rev-vdW-DF2 against r²SCAN+rVV10": {"on_each_member's_sign": {"agree": 1, "disagree": 0, "too_close_to_tell": 1}, "on_each_pair's_order": {"agree": 1, "disagree": 0}, "mean_difference": 0.02, "mean_absolute_difference_as_percent_of_the_mean_size": 45.5, "mean_absolute_difference_in_changes_between_members_as_percent_of_their_mean_size": 62.5}}}]}